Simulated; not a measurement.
{"property": "adsorption energy", "adsorbate": "SiCl4", "adsorbate_name": "silicon tetrachloride", "adsorbate_formula": "Cl4Si", "surface": "dried amorphous SiO₂, with strained, exposed Si and 1.4 free OH per nm²", "series": ["Adsorption of the chlorosilanes on dried amorphous SiO₂, with strained, exposed Si and 1.4 free OH per nm², changing the number of Cl", "Adsorption of the methylchlorosilanes on dried amorphous SiO₂, with strained, exposed Si and 1.4 free OH per nm², changing the number of Cl", "Adsorption of the compounds SiX4 on dried amorphous SiO₂, with strained, exposed Si and 1.4 free OH per nm², changing the ligands", "Adsorption of the compounds MCl4 on dried amorphous SiO₂, with strained, exposed Si and 1.4 free OH per nm², changing the central atom M", "Adsorption of SiCl4 on amorphous SiO₂, changing how the surface is ended"], "definition": "The energy of the slab with one adsorbate, less those of the relaxed clean slab and the free adsorbate, so that a negative one means binding. It has no zero-point, thermal or spin–orbit term.", "method": "Plane-wave PAW DFT, with a dipole correction and Gaussian smearing of 0.01 eV, extrapolated to none. r²SCAN+rVV10 relaxed the slabs at a cutoff of 570 eV with the Γ point. rev-vdW-DF2, RPBE-D3, HSE06-D3 and ωB97M-V are self-consistent single points on those structures, at 510 eV (570 for ωB97M-V). D3 is the dftd3 library's, with zero damping for RPBE and Becke–Johnson damping for HSE06. The free adsorbate is in a box, at Γ. The DFT code's cutoffs are the middle of a smooth edge, and its single points have its search for lower electronic states. The slab's runs have no spin, and that with the adsorbate was tested for a magnetic state.", "slab": "The slab was cut from a glass that the learned potential PET-MAD-S 1.6 quenched from the melt, and that r²SCAN+rVV10 relaxed to zero stress. Its lower part is held, and the cut bonds there are capped with H or OH. That potential chose which silanols to condense, and annealed the top, and r²SCAN+rVV10 then chose among several forms. Its cell has 58 O, 29 Si and 8 H, and one adsorbate on one side, which is 0.69 per nm².", "search": "The learned potential PET-MAD with D3 and another learned potential proposed poses from 208 starts and 48 further moves. DFT took a few steps in 13 trials, and went on to relax 5. The search was for the whole molecule, and didn't look for its reactions, whose products may lie much lower. Starts were put in contact, so a barrier may lie between the gas and a structure here.", "known_errors": "Against 14 measured energies of small molecules on hydroxylated silica, r²SCAN+rVV10 failed our check. It missed them by 0.51 eV on average (95% of their mean), mostly binding too strongly, and changes between like cases by 0.30 eV (326%). The other methods' errors in the energies were 83% in rev-vdW-DF2, 78% in RPBE-D3, 101% in HSE06-D3 and 93% in ωB97M-V. All but one of those cases set a powder against the best site of a small patch of glass, which has deep hollows and strained Si. They leave out additions across a Si–O bond, by a rule made after the first results. On quartz, the one crystal, r²SCAN+rVV10's error was 5%. None of those adsorbates had Cl or Si. In 76 adsorptions of molecules on silicon and, less often, its oxide and nitride, mostly weak ones, the mean differences from our values corrected to CCSD(T) were 8% (0.05 eV) for r²SCAN+rVV10, 10% for rev-vdW-DF2, 12% for ωB97M-V, 15% for RPBE-D3 and 17% for HSE06-D3. In 70 random cases, two searches that were at least as thorough as this one differed by over 0.05 eV in five (by up to 1.2 eV, or about 50%), and in a sixth only one of them found a minimum with the molecule whole. So a lower structure is missed in a few per cent or more. In 25 cases, 1.3 to 2 times the area moved the energy by 0.02 eV on average (1%), and 0.19 at most. In 27 cases on nine crystalline faces, a slab half as thick again moved it by 0.01 eV on average (1%) and 0.08 at most, but on rutile TiO₂(110) the thickness moved it by up to 0.3 eV (12%). ", "notes": ["This is one patch of 1.5 nm² of one glass, whose sites differ from each other and from other patches'. It has strained small rings, and hollows about 5 Å deep. Its two silanols are a vicinal pair, with no hydrogen bond. One top Si is strongly flattened, and may be unusually reactive.", "The energies here count from a higher, metastable form."], "adsorption_energy_eV": {"r²SCAN+rVV10": -0.56, "rev-vdW-DF2": -0.49, "RPBE-D3": -0.5, "HSE06-D3": -0.71, "ωB97M-V": -0.62}, "lower_product_from_another_start": {"about": "So in r²SCAN+rVV10 the whole adsorbate is at best metastable. The barrier to this wasn't calculated and may be high, and other products may lie lower.", "binding": "It is split into Cl3Si (bonded to the surface's O) and Cl (bonded to the surface's Si). Within the adsorbate 1 Si–Cl bond opened. Within the slab 1 Si–O bond opened."}, "log10_of_the_desorption_rate_per_s": {"about": "Only an estimate, which takes the binding energy for the barrier. Its prefactor of 1e16 per second is assumed, and could be off by two or three powers of ten. Each 0.1 eV of error in the energy is about another, and r²SCAN+rVV10 mostly binds too strongly, so the true rate is probably higher, and may lie outside the range. A reaction may come first.", "150 °C": {"r²SCAN+rVV10": 9, "range_over_the_functionals": [8, 10]}, "300 °C": {"r²SCAN+rVV10": 11, "range_over_the_functionals": [10, 12]}}, "in_r²SCAN+rVV10": {"geometry": {"about": "A bond here is a distance within 0.4 Å of the sum of two covalent radii, or 0.3 Å with H.", "binding": "No atom of it is within bonding distance of the surface. It accepts 1 hydrogen bond.", "hydrogen_bonds_ang": [{"surface O–H···Cl": 2.41}], "height_of_its_lowest_Cl_over_the_outermost_O_ang": -1.54, "its_most_changed_bonds_free_and_adsorbed_ang": {"Si–Cl": [[2.022, 2.042], [2.022, 2.014], [2.022, 2.018], [2.022, 2.02]]}, "largest_move_in_the_slab_but_for_H_ang": {"O": 0.18}, "shortest_distance_to_its_periodic_images_ang": 8.97}, "parts_of_the_energy_eV": {"straining_the_slab": 0.03, "straining_the_adsorbate": 0.01, "joining_the_two_in_those_shapes": -0.6}, "rVV10's_term_within_the_whole_eV": -0.41, "bader_charges_e": {"net_on_the_adsorbate's_atoms": 0.03, "at_its_closest_bonds_before_and_after": {"surface H (which had bonds to 1 O)": [0.61, 0.61], "adsorbate Cl (which had bonds to 1 Si)": [-0.76, -0.76]}}, "dipole_of_the_free_adsorbate_debye": 0.0, "shift_of_the_vacuum_level_on_adsorption_eV": -0.12, "vibrations": {"about": "Harmonic and unscaled. The slab is fixed. Modes against the surface are rough, and those under 100 cm⁻¹ aren't listed.", "free_per_cm": [614, 611, 611, 416, 218, 218, 218, 145, 145], "adsorbed_per_cm": [623, 610, 584, 414, 221, 219, 215, 158, 148], "change_of_zero_point_energy_on_adsorption_eV": 0.02}, "other_relaxed_structures": [{"binding": "No atom of it is within bonding distance of the surface, and it has no ordinary hydrogen bond.", "energy_from_the_same_zero_eV": -0.55}], "structure": {"about": "In Å, from the slab's nearest atom, with z along the outward normal.", "cell_ang": [[12.048, 0.0, 0.0], [-0.184, 12.041, 0.0], [0.0, 0.0, 31.0]], "adsorbate": ["Si 3.15 -0.94 -0.26", "Cl 3.91 -0.51 -2.07", "Cl 4.57 -1.48 1.06", "Cl 2.24 0.74 0.48", "Cl 1.77 -2.41 -0.44"], "nearest_atoms_of_the_slab": ["H 0.00 0.00 0.00", "O 7.10 -1.15 -1.01", "O 6.44 -2.35 -3.08", "O 0.97 -0.68 -3.60", "O -0.87 -0.13 -0.39", "O 5.46 -3.74 -1.30", "O 6.42 1.29 -0.67", "O 3.29 1.81 -4.61", "O 1.15 1.99 -2.60", "Si 6.76 -2.67 -1.52", "O 7.25 0.58 -3.14", "O -0.69 2.47 -0.90", "Si 7.46 0.38 -1.52", "O 1.29 -3.38 -4.05"]}}, "orbital_levels_from_the_vacuum_eV": {"about": "A thin slab's edges differ from a thick crystal's, and may be those of either face. An empty level within 1.2 eV of the vacuum is left out.", "r²SCAN+rVV10": {"clean_slab_over_the_whole_zone": {"highest_filled": -8.0, "lowest_empty": -2.19}, "free_adsorbate": {"highest_filled": -8.47, "lowest_empty": -1.39}, "with_the_adsorbate_on_the_mesh": {"highest_filled": -7.85, "lowest_empty": -2.09, "shares_of_those_on_the_adsorbate": [0.0, 0.11]}}, "HSE06": {"clean_slab_over_the_whole_zone": {"highest_filled": -8.93, "lowest_empty": -2.01}, "free_adsorbate": {"highest_filled": -9.15, "lowest_empty": -1.26}, "with_the_adsorbate_on_the_mesh": {"highest_filled": -8.78, "lowest_empty": -1.89, "shares_of_those_on_the_adsorbate": [0.0, 0.13]}}}, "runs_below": "They are those on the slab with its adsorbate, and any that ran out of memory. The references' had like inputs, and are left out with their warnings. The first steps were stopped after six on purpose, which the DFT code can call a failure.", "run_times": ["relaxations with a learned potential, and not DFT (100 atoms): 14 s on one shared H100.", "search for poses with the learned potential PET-MAD-S 1.6.0 and D3 (100 atoms): 1,397 s on 16 vCPUs (AMD EPYC).", "r²SCAN+rVV10 first steps from several poses in the DFT code, 4 runs (100 atoms): 97 to 346 s each on 8 vCPUs (AMD EPYC, Intel Xeon).", "r²SCAN+rVV10 relaxation, 5 runs (100 atoms): 26 to 111 s each on 8 vCPUs (AMD EPYC).", "r²SCAN+rVV10 forces at displaced structures, for vibrations, in the DFT code (100 atoms): 702 s on 8 vCPUs (AMD EPYC).", "r²SCAN+rVV10 single point, 3 runs (100 atoms): 76 to 213 s each on 8 vCPUs (AMD EPYC).", "rev-vdW-DF2 and RPBE single points, 2 runs (100 atoms): 24 to 32 s each on 8 vCPUs (AMD EPYC).", "HSE06 single point, 2 runs (100 atoms): 11 to 19 s each on one H200.", "ωB97M-V single point, 2 runs (100 atoms): 16 to 19 s each on one H200."]}